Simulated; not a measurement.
{"material": "amorphous SiO₂/largely crystalline HfO₂ with an oxide layer of 50% Dy and 50% Pa", "family": "dipole layers between amorphous silica and largely crystalline hafnia", "design": {"dopant": "Dy", "codopant": "Pa", "share": 50}, "added_cations_1e14_per_cm2": {"Dy": 3.63, "Pa": 3.63}, "method": "Learned potentials made this structure. NEP89 quenched the two films, and PET-MAD relaxed them, and then, with every mass set to 25 u, melted the middle of the stack at 5000 K, held it at 3200 K for 4.5 ps, cooled it to 1400 K in 9 ps and then to 100 K, and relaxed it. r²SCAN in our DFT code at 500 eV (PAW, Γ point, dipole correction) then relaxed it for up to 12 steps, towards 0.12 eV/Å. Atoms tagged 0 stayed where the potentials put them, and those tagged 2 moved as one body. The undoped stacks' and crystalline oxides' values were calculated beforehand in our DFT code, with the same PAW files. A threshold shift is the vacuum step of a blank, which is the same stack with a layer of HfO₂, less this stack's. The learned potential is poor for open 4f shells, so it melted Y in place of Dy, and only the DFT relaxation tells the two apart. There Dy is trivalent, with its 4f electrons held in the core, so their levels are left out of the gap.", "check_against_measurements": "This method missed its check: for six elements, differences between mean shifts were 0.32 V off, where 0.25 was allowed and predicting no change gives 0.44. That supports a large change's direction, and not its size. The other quantities are unchecked. Measured with Dy alone, in other stacks: about −0.25 V from a 1 nm cap, of which an unknown share reached the interface (Van Elshocht et al., Journal of Vacuum Science and Technology B 27, 209, 2009). No measured shift was compared for Pa.", "limits": "There is no silicon channel, gate metal or fixed charge, and the layer was put at the interface by hand. The potentials have no explicit long-range electrostatics. PET-MAD's energies favour large dipoles more than r²SCAN's do, so it probably exaggerates differences between layers. The slab's free faces can set its gap. The melt's height is fixed by an assumed volume for each oxide, which the added thickness mostly repeats.", "note": "This is one small glass. Its step scatters from glass to glass by 0.6 to 1.2 V, depending on the layer, so only the mean of many is a prediction. A state's shares are as our DFT code divides it among the atoms, and another division would give other shares.", "caution": "Some of these results are doubtful; see the notes after them.", "zero_of_the_shifts": "The blank only adds HfO₂ to HfO₂, which should shift nothing, yet its vacuum step lies 0.26 ± 0.05 V from that of the stack with no layer, for an unknown cause. So the zero of these shifts is unsure by about that much, and those from the blank were mostly more negative than the measured ones. This layer's mean shift is negative from the blank and positive from the stack with no layer, so the calculation doesn't show which way it moves a threshold.", "threshold_shift_of_all_cells_V": {"mean": -0.192, "standard_error": 0.068, "cells": 128, "mean_from_the_stack_with_no_layer": 0.073}, "r2SCAN": {"vacuum_step_hafnia_less_silica_eV": -1.194, "slab_gap_eV": 2.835, "highest_filled_state_shares": {"Si": 0.0, "O": 0.94, "Hf": 0.05, "Dy": 0.0, "Pa": 0.0}, "lowest_empty_state_shares": {"Si": 0.0, "O": 0.11, "Hf": 0.0, "Dy": 0.0, "Pa": 0.89}, "threshold_shift_V": -0.412, "largest_force_left_eV_per_angstrom": 0.108, "dopants": {"Dy": {"effective_coordination_number": 5.59, "oxygen_bond_angstrom": 2.245, "share_of_its_oxygens_on_Si": 0.2, "share_of_its_oxygens_on_Hf": 0.7}, "Pa": {"effective_coordination_number": 5.65, "oxygen_bond_angstrom": 2.183, "share_of_its_oxygens_on_Si": 0.23, "share_of_its_oxygens_on_Hf": 0.73}}, "Si_O_Si_bridges": 42, "oxygens_on_one_Si": 12, "O_O_bonds": 0}, "structure_from_the_learned_potentials": {"cell_angstrom": [10.5, 10.5, 30.0], "elements": "Si Si O O Si O O Si O Si Si Si O O O O Si Si O O O O Si O O O O O Si O Si O O O O O Si O Si O Si O O O O O O O O O Si O Si Si Si Si O Si O O O O O Si Si O O O O O O Si O Hf O Hf O O O O O O O O O Hf O Hf Hf O O O O O O Hf Hf O Hf Hf O O O O O O Hf Hf O Hf Hf Hf O O Hf O Hf O O Hf O Hf O O Hf Hf O Hf O O O O O O Hf O O O O Hf O Hf O O Dy Dy O O Pa O Pa O O O O O Pa O O O O O O Dy O O Dy Pa", "tags": "011000010001101000101101010110100101011010111000000101110001111011010101222121111121211212211212111121122221112122212222222212112221112211221111111111111111111111111111", "positions_angstrom": [[4.136, 7.156, 6.697], [8.131, 0.015, 12.471], [7.698, 3.731, 11.51], [8.192, 3.64, 9.015], [0.783, 10.255, 6.349], [3.46, 0.611, 9.381], [5.888, 6.121, 8.915], [4.364, 6.664, 12.139], [10.328, 5.417, 8.293], [1.398, 2.364, 6.842], [1.23, 7.497, 6.268], [7.243, 6.765, 13.587], [8.854, 9.44, 11.48], [1.045, 3.868, 6.418], [9.378, 0.52, 13.477], [9.166, 0.664, 9.214], [3.33, 0.616, 7.773], [4.938, 7.411, 9.312], [7.219, 5.251, 14.282], [4.761, 0.127, 7.234], [5.992, 2.534, 13.324], [7.233, 10.414, 16.043], [5.347, 4.935, 7.893], [1.318, 9.544, 19.587], [4.253, 4.158, 8.802], [7.577, 7.542, 14.984], [7.31, 9.97, 7.45], [1.487, 6.295, 10.07], [9.457, 7.953, 11.573], [4.71, 5.647, 6.577], [8.948, 3.686, 10.482], [0.608, 2.029, 8.223], [0.932, 1.259, 5.713], [1.038, 0.404, 10.284], [3.703, 7.352, 8.255], [4.264, 5.129, 11.566], [5.804, 9.42, 7.518], [5.221, 2.861, 10.835], [10.371, 4.349, 15.845], [8.168, 1.87, 7.068], [0.014, 1.396, 9.599], [9.794, 10.191, 6.945], [6.93, 9.846, 13.273], [7.425, 1.211, 11.557], [5.687, 6.85, 13.059], [0.265, 6.257, 5.824], [1.03, 7.616, 7.897], [5.348, 8.243, 6.45], [2.071, 10.156, 7.367], [5.714, 8.797, 9.022], [7.937, 3.423, 7.441], [10.015, 2.445, 10.723], [8.584, 0.428, 7.692], [2.581, 0.333, 10.776], [4.057, 3.945, 10.419], [1.952, 8.464, 12.694], [6.418, 3.913, 7.265], [10.377, 4.962, 6.731], [2.784, 7.264, 5.84], [4.527, 7.548, 10.823], [0.444, 7.958, 12.261], [10.086, 4.818, 10.78], [8.893, 3.747, 16.256], [0.256, 6.779, 9.062], [6.548, 2.576, 11.818], [8.365, 7.031, 12.414], [2.973, 2.084, 7.144], [9.642, 7.493, 9.99], [0.846, 8.879, 5.498], [3.055, 7.242, 12.92], [8.918, 4.305, 6.486], [1.244, 4.947, 10.931], [3.378, 0.43, 24.438], [9.998, 7.427, 22.975], [5.864, 2.178, 22.675], [8.528, 5.692, 20.373], [5.861, 5.677, 22.682], [4.5, 7.513, 20.795], [9.946, 8.734, 15.512], [1.928, 4.503, 19.848], [3.942, 3.804, 16.929], [4.53, 5.689, 18.733], [0.612, 9.176, 22.683], [1.614, 10.403, 17.018], [0.61, 5.678, 22.688], [7.974, 5.707, 16.171], [9.742, 7.505, 20.816], [2.085, 2.178, 24.067], [8.32, 8.882, 16.547], [8.626, 3.926, 24.443], [8.587, 2.183, 22.479], [9.605, 0.398, 20.588], [1.74, 7.532, 17.455], [3.34, 2.185, 22.483], [4.104, 9.308, 18.621], [9.997, 3.928, 22.972], [0.422, 3.768, 18.985], [1.464, 1.974, 18.64], [0.184, 0.436, 18.549], [8.126, 2.327, 20.349], [5.862, 9.177, 22.68], [0.265, 3.753, 14.413], [7.261, 4.212, 19.913], [3.338, 9.176, 22.486], [3.376, 3.927, 24.441], [8.584, 5.677, 22.487], [2.084, 5.676, 24.072], [3.107, 9.035, 20.414], [6.795, 9.524, 18.604], [0.532, 7.557, 19.026], [2.083, 9.176, 24.07], [0.138, 10.442, 14.924], [8.626, 0.43, 24.433], [8.625, 7.427, 24.445], [7.333, 9.176, 24.068], [7.21, 7.253, 20.21], [10.001, 0.428, 22.966], [6.185, 3.926, 24.493], [3.335, 5.677, 22.485], [7.334, 2.178, 24.063], [3.375, 7.427, 24.44], [4.75, 0.428, 22.969], [6.187, 0.429, 24.493], [0.935, 3.926, 24.499], [3.434, 5.621, 20.4], [7.332, 5.676, 24.07], [6.477, 4.659, 17.084], [5.426, 0.462, 19.236], [0.938, 0.428, 24.493], [0.935, 7.43, 24.503], [6.184, 7.428, 24.496], [4.218, 1.906, 18.478], [2.025, 7.222, 20.289], [6.019, 2.243, 15.905], [4.747, 3.927, 22.968], [8.587, 9.174, 22.485], [7.003, 0.553, 20.693], [9.368, 2.209, 18.767], [0.613, 2.179, 22.68], [4.747, 7.425, 22.969], [4.354, 0.178, 20.848], [5.327, 3.795, 18.635], [4.662, 4.009, 20.702], [9.539, 9.012, 18.419], [5.759, 0.566, 14.586], [5.392, 4.0, 15.035], [9.95, 5.707, 18.888], [2.624, 9.381, 11.509], [2.992, 8.876, 16.448], [3.956, 0.283, 15.88], [1.768, 2.872, 13.228], [1.545, 4.901, 12.496], [1.799, 9.26, 14.12], [1.537, 1.493, 14.921], [9.964, 5.905, 15.881], [2.377, 3.758, 10.46], [2.844, 2.081, 16.751], [9.73, 0.623, 16.676], [6.703, 2.079, 18.767], [3.369, 3.286, 14.426], [2.832, 1.421, 11.954], [4.638, 7.789, 16.388], [7.642, 7.188, 17.493], [7.91, 1.926, 16.879], [9.694, 3.864, 20.81], [0.948, 3.888, 16.979], [5.633, 7.506, 18.444], [8.156, 9.203, 20.309]]}, "structure_after_r2SCAN": {"cell_angstrom": [10.5, 10.5, 30.0], "elements": "Si Si O O Si O O Si O Si Si Si O O O O Si Si O O O O Si O O O O O Si O Si O O O O O Si O Si O Si O O O O O O O O O Si O Si Si Si Si O Si O O O O O Si Si O O O O O O Si O Hf O Hf O O O O O O O O O Hf O Hf Hf O O O O O O Hf Hf O Hf Hf O O O O O O Hf Hf O Hf Hf Hf O O Hf O Hf O O Hf O Hf O O Hf Hf O Hf O O O O O O Hf O O O O Hf O Hf O O Dy Dy O O Pa O Pa O O O O O Pa O O O O O O Dy O O Dy Pa", "tags": "011000010001101000101101010110100101011010111000000101110001111011010101222121111121211212211212111121122221112122212222222212112221112211221111111111111111111111111111", "positions_angstrom": [[4.136, 7.156, 6.697], [7.935, -0.044, 12.323], [7.632, 3.724, 11.493], [8.192, 3.64, 9.015], [0.783, 10.255, 6.349], [3.46, 0.611, 9.381], [5.888, 6.121, 8.915], [4.205, 6.622, 12.061], [10.328, 5.417, 8.293], [1.398, 2.364, 6.842], [1.23, 7.497, 6.268], [7.05, 6.655, 13.432], [8.67, 9.375, 11.347], [1.045, 3.868, 6.418], [9.155, 0.415, 13.362], [9.166, 0.664, 9.214], [3.33, 0.616, 7.773], [4.938, 7.411, 9.312], [7.014, 5.129, 14.084], [4.761, 0.127, 7.234], [5.907, 2.478, 13.24], [6.863, 10.264, 15.779], [5.347, 4.935, 7.893], [1.098, 9.28, 19.267], [4.253, 4.158, 8.802], [7.344, 7.424, 14.822], [7.31, 9.97, 7.45], [1.458, 6.289, 10.102], [9.27, 7.895, 11.459], [4.71, 5.647, 6.577], [8.902, 3.703, 10.492], [0.608, 2.029, 8.223], [0.932, 1.259, 5.713], [1.026, 0.486, 10.339], [3.703, 7.352, 8.255], [4.165, 5.092, 11.501], [5.804, 9.42, 7.518], [5.153, 2.835, 10.78], [10.113, 4.115, 15.511], [8.168, 1.87, 7.068], [-0.006, 1.427, 9.596], [9.794, 10.191, 6.945], [6.668, 9.819, 13.038], [7.333, 1.204, 11.409], [5.477, 6.815, 13.019], [0.265, 6.257, 5.824], [1.03, 7.616, 7.897], [5.348, 8.243, 6.45], [2.071, 10.156, 7.367], [5.714, 8.797, 9.022], [7.937, 3.423, 7.441], [9.989, 2.47, 10.732], [8.584, 0.428, 7.692], [2.58, 0.284, 10.75], [3.981, 3.901, 10.38], [1.77, 8.372, 12.549], [6.418, 3.913, 7.265], [10.377, 4.962, 6.731], [2.784, 7.264, 5.84], [4.455, 7.547, 10.795], [0.257, 7.901, 12.154], [10.034, 4.841, 10.784], [8.657, 3.549, 16.038], [0.256, 6.779, 9.062], [6.479, 2.555, 11.744], [8.164, 6.955, 12.256], [2.973, 2.084, 7.144], [9.557, 7.46, 9.891], [0.846, 8.879, 5.498], [2.85, 7.148, 12.788], [8.918, 4.305, 6.486], [1.196, 4.916, 10.92], [3.091, 0.135, 24.119], [9.711, 7.133, 22.655], [5.577, 1.884, 22.355], [8.248, 5.418, 20.06], [5.575, 5.383, 22.362], [4.22, 7.218, 20.487], [9.653, 8.539, 15.229], [1.628, 4.244, 19.494], [3.675, 3.64, 16.756], [4.274, 5.427, 18.481], [0.326, 8.882, 22.363], [1.29, 10.151, 16.673], [0.323, 5.384, 22.368], [7.79, 5.548, 15.962], [9.46, 7.219, 20.492], [1.798, 1.884, 23.747], [8.044, 8.774, 16.311], [8.34, 3.632, 24.124], [8.3, 1.889, 22.159], [9.352, 0.133, 20.289], [1.486, 7.267, 17.163], [3.053, 1.89, 22.163], [3.869, 9.012, 18.303], [9.711, 3.633, 22.652], [0.123, 3.521, 18.624], [1.203, 1.74, 18.287], [-0.054, 0.178, 18.283], [7.879, 2.03, 20.054], [5.576, 8.882, 22.36], [-0.105, 3.492, 14.051], [6.988, 3.929, 19.635], [3.052, 8.881, 22.166], [3.089, 3.633, 24.121], [8.298, 5.382, 22.167], [1.797, 5.382, 23.752], [2.866, 8.741, 20.104], [6.563, 9.25, 18.294], [0.275, 7.28, 18.711], [1.797, 8.882, 23.75], [-0.088, 10.242, 14.784], [8.34, 0.136, 24.114], [8.338, 7.133, 24.125], [7.046, 8.882, 23.748], [6.937, 6.979, 19.92], [9.714, 0.134, 22.646], [5.898, 3.632, 24.173], [3.048, 5.382, 22.165], [7.048, 1.884, 23.744], [3.088, 7.132, 24.12], [4.464, 0.134, 22.649], [5.901, 0.135, 24.173], [0.648, 3.632, 24.179], [3.132, 5.347, 20.093], [7.046, 5.382, 23.75], [6.246, 4.52, 16.846], [5.176, 0.177, 18.918], [0.651, 0.134, 24.173], [0.648, 7.135, 24.183], [5.898, 7.134, 24.176], [3.97, 1.639, 18.198], [1.738, 6.945, 19.994], [5.614, 2.086, 15.774], [4.46, 3.633, 22.648], [8.3, 8.879, 22.165], [6.751, 0.24, 20.376], [9.109, 1.941, 18.468], [0.326, 1.885, 22.36], [4.461, 7.131, 22.649], [4.103, -0.116, 20.523], [5.076, 3.538, 18.395], [4.362, 3.716, 20.388], [9.304, 8.771, 18.175], [5.413, 0.474, 14.334], [5.13, 3.903, 14.887], [9.653, 5.443, 18.532], [2.498, 9.289, 11.401], [2.75, 8.625, 16.183], [3.679, 0.045, 15.678], [1.547, 2.676, 13.056], [1.523, 4.758, 12.474], [1.625, 9.132, 13.986], [1.26, 1.361, 14.684], [9.761, 5.682, 15.529], [2.297, 3.707, 10.386], [2.635, 1.91, 16.498], [9.338, 0.307, 16.473], [6.448, 1.813, 18.494], [3.127, 3.043, 14.314], [2.927, 1.302, 11.954], [4.375, 7.492, 16.108], [7.476, 7.017, 17.271], [7.601, 1.736, 16.606], [9.427, 3.595, 20.481], [0.724, 3.639, 16.607], [5.403, 7.2, 18.116], [7.91, 8.911, 19.993]]}, "notes_on_the_results": {"known_limit": "Where our DFT code holds a lanthanide's 4f shell in the core, it uses pslibrary's PAW files with an added f projector. That projector was set by agreement with VASP, so a repeat in VASP isn't wholly independent. "}, "run_times": ["melt and quench of 2 cells with the learned potential PET-MAD, 64 runs (168 atoms): 2,068 to 5,717 s each on 4 vCPUs (AMD EPYC, Intel Xeon).", "r²SCAN relaxation in our DFT code, 128 runs (168 atoms): 324 to 1,745 s each on 16 vCPUs (AMD EPYC, Intel Xeon).", "HSE06 single point in our DFT code, 4 runs (168 atoms): 558 to 1,203 s each on 16 vCPUs (AMD EPYC, Intel Xeon)."]}